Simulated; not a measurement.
{"formula": "InN", "space_group": "P6_3mc", "property": "sound speeds, the Debye temperature, and rough estimates of the thermal conductivity", "method": {"name": "Christoffel's equation for sound, starting from the crystal as relaxed in PBEsol", "program": "dft", "run_in": "PBEsol", "by_quantity": ["Debye temperature, longitudinal speed of sound, transverse speed of sound: PBEsol, from the elastic constants"], "in_general": "The elastic constants, from strained cells in the ground state's own method, give the speeds and the Debye temperature. Cahill's model gives the conductivity of a glass, and Slack's formula a rough one for the crystal, with no scattering calculated and the anharmonicity guessed from Poisson's ratio. In our test on 51 measured crystals, with r²SCAN's elastic constants, Slack's was typically off by a factor of 2.6, either way. The ground state's own program gives the stresses. Our own scripts fit the elastic constants to them, and apply the published formulas."}, "structure": {"cell": {"a": 3.537, "c": 5.713}, "sites": [["In", "2b", "1/3", "2/3", 0], ["N", "2b", "1/3", "2/3", 0.3789]], "relaxed_in": "PBEsol", "starting_structure": "a measured one from the Crystallography Open Database"}, "values": {"longitudinal_sound_speed_of_a_polycrystal_in_km/s": 5.48, "shear_sound_speed_of_a_polycrystal_in_km/s": 2.8, "Debye_mean_of_the_sound_speeds_in_km/s": 3.13, "highest_sound_speed_in_any_direction_in_km/s": 5.66, "lowest_sound_speed_in_any_direction_in_km/s": 2.64, "acoustic_impedance_of_a_polycrystal_in_MRayl": 37.9, "Debye_temperature_from_the_elastic_constants_in_K": 374, "least_lattice_thermal_conductivity_at_300_K_by_Cahill's_model_in_W/(m_K)": 0.88, "lattice_thermal_conductivity_at_300_K_by_Slack's_formula_in_W/(m_K)": null}, "notes_on_the_results": {"notes": ["Sound, from the elastic constants by the DFT code's PBEsol: in a polycrystal 5.48 km/s lengthwise and 2.80 in shear, from a bulk modulus of 136 GPa, a shear modulus of 54.2 GPa and a density of 6.91 g/cm³. Its acoustic impedance is 37.9 MRayl.", "The three waves' speeds in km/s are 5.58, 2.80 and 2.64 along a; 5.66, 2.64 and 2.64 along c. Over all directions they range from 2.64 to 5.66.", "Debye temperature: 374 K, from a mean speed of 3.13 km/s, which is over the single crystal's directions and weights the slowest waves most.", "Cahill's model gives 0.88 W/(m K) at 300 K for the conductivity that its lattice would have as a glass, which is roughly the least that it could have.", "In PBEsol it is a metal, whose electrons carry and scatter heat, so Slack's estimate is left out."]}, "run_times": {"this_calculation": ["PBEsol relaxation in a fixed cell for the elastic constants, 4 runs (4 atoms, 5,733 k-points): from 8 s to 78 s (both of those: 4 steps) on 16 vCPUs (Intel Xeon), summing to 3.0 min."]}}